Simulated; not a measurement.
{"formula": "CsLiTiF6", "space_group": "Pbcn", "property": "band gap", "method": {"name": "HSE06, without phonons or spin–orbit coupling, but for the values that name the coupling", "program": "dft", "known_error": "We have no test on such crystals, and in our tests on other compounds of early transition metals HSE06 was usually wider than the measured gap, mostly an edge of absorption, by 0.4 to 1.0 eV."}, "notes": ["HSE06's band edges were sought on its k-mesh, at points where the ground state's bands lie at or near their edges, and where its own levels pointed to a narrower gap. So a place that symmetry doesn't fix is usually taken from those bands, and is only rough.", "Coordinates of k are in the reciprocal axes of the conventional cell."], "values": {"band_gap_eV": 7.14, "gap_type": "direct", "valence_top_at": "near k = (0.39, 0, 0)", "conduction_bottom_at": "near k = (0.39, 0, 0)", "least_direct_gap_eV": 7.14, "band_gap_with_spin_orbit_eV": 7.12}, "structure": {"cell": {"a": 9.207, "b": 11.963, "c": 10.184}, "sites": [["Cs", "4c", 0, 0.1263, 0.25], ["Cs", "4c", 0, 0.696, 0.25], ["Li", "8d", 0.1818, 0.388, 0.0746], ["Ti", "8d", 0.2242, 0.3926, 0.4301], ["F", "8d", 0.0207, 0.3728, 0.4376], ["F", "8d", 0.0764, 0.0984, 0.9197], ["F", "8d", 0.206, 0.4578, 0.8832], ["F", "8d", 0.2177, 0.3427, 0.2551], ["F", "8d", 0.2237, 0.4517, 0.6021], ["F", "8d", 0.2427, 0.248, 0.5005]], "relaxed_in": "r²SCAN", "starting_structure": "a measured one from the Crystallography Open Database"}, "ground_state": {"method": "r²SCAN", "program": "dft", "energy_above_hull_meV_per_atom": 0, "band_gap_eV": 5.48, "magnetic_order": "none"}, "notes_on_the_results": {"notes": ["The valence bands are as high at the zone-boundary point k = (0.5, 0.5, 0), to within 0.01 eV.", "The conduction bands are as low at Γ, to within 0.01 eV.", "The gap with spin–orbit coupling is HSE06's, less the 0.02 eV that the coupling takes from the gap in r²SCAN on this structure."]}, "run_times": {"this_property": ["HSE06 single point with band energies (72 atoms, 4 k-points, bands at 5 k-points): 55 s on 32 vCPUs (Intel Xeon).", "r²SCAN+SOC single point with band energies (72 atoms, 12 k-points, with a search for the band edges over many further k-points): 1.7 min on 16 vCPUs (Intel Xeon).", "Together these used 57 vCPU-minutes.", "Of these, the runs added for a study of the band edges with spin–orbit coupling (methods run: r²SCAN+SOC) used 28 vCPU-minutes.", "A calculation may also rest on runs that weren't added for it."]}}